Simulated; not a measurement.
{"formula": "TaIrPd", "space_group": "Cmcm", "property": "electric field gradients and quadrupole couplings", "method": {"name": "r²SCAN", "program": "our DFT code", "known_error": "These runs use's own PAW data, which differ from the ground state's."}, "notes": ["The gradients are for atoms at rest. Vzz is the tensor's principal value of largest size. A coupling is the size of eQVzz/h, for the isotope's tabulated quadrupole moment Q (Stone, IAEA, INDC(NDS)-0833, 2021).", "Spin–orbit coupling is left out, which can move the gradients at and beside Ta and Ir. In our tests it moved some heavy elements' by next to nothing, and Bi's in Bi₂Se₃ by over half."], "caution": "Some of these results are doubtful; see the notes after them.", "structure": {"cell": {"a": 2.991, "b": 14.124, "c": 4.403}, "sites": [["Ta", "4c", 0, 0.1027, 0.25], ["Ir", "4c", 0, 0.4384, 0.25], ["Pd", "4c", 0, 0.7679, 0.25]], "relaxed_in": "r²SCAN", "starting_structure": "a calculated one from the Alexandria database"}, "values": {"sites": {"Ta": {"Vzz_1e21_V_per_m2": 7.0, "asymmetry": 0.65, "isotope": "181Ta", "quadrupole_coupling_size_MHz": 536, "highest_NQR_line_MHz": 110}, "Ir": {"Vzz_1e21_V_per_m2": -12.8, "asymmetry": 0.98, "isotope": "191Ir", "quadrupole_coupling_size_MHz": 252, "highest_NQR_line_MHz": 145}, "Pd": {"Vzz_1e21_V_per_m2": -7.41, "asymmetry": 0.76, "isotope": "105Pd", "quadrupole_coupling_size_MHz": 118, "highest_NQR_line_MHz": 32.5}}}, "ground_state": {"method": "r²SCAN", "program": "our DFT code", "energy_above_hull_meV_per_atom": 22, "magnetic_order": "none"}, "notes_on_the_results": {"notes": ["By Löwdin's projections in our DFT code, Ir's d orbitals hold 7.94 electrons, and dxy + dx²−y² − (dxz + dyz)/2 − dz² is +0.02, with z along the axis of Vzz. These counts move charge from anions to cations, so they compare only between sites with like neighbours, and to about 0.03 electron. A positive imbalance makes Vzz more positive, but uneven p orbitals, which aren't counted, often outweigh it.", "The gradient at Pd is what is left of large parts that cancel. In our repeats of gradients over 0.3 × 10²¹ V/m² that passed our other checks, our DFT code's and VASP's sizes differed by over a quarter at 3 of 36 sites of Pd.", "The gradient at Ir is less sure than the known error says.", "At Ta and Pd, a coarser mesh of k-points may change the gradient by up to a quarter, or by 0.04 × 10²¹ V/m² where it is small.", "Where the asymmetry is near 1, Vzz's sign and axis say little.", "The remaining notes are on the crystal's structure and ground state.", "The crystal's relaxation moved far from the starting structure."]}, "run_times": {"this_property": ["Our DFT code, r²SCAN single point with electric field gradients (6 atoms, 4,160 k-points): 90 s on 4 vCPUs (Intel Xeon).", "Our DFT code, r²SCAN single point with electric field gradients on a coarser k-mesh as a check (6 atoms, 2,000 k-points): 92 s on 4 vCPUs (Intel Xeon).", "Our DFT code, r²SCAN single point (6 atoms, 960 k-points): 33 s on 4 vCPUs (AMD EPYC).", "Together these used 14 vCPU-minutes."]}}